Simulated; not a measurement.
{"formula": "Cs4Ag6S5", "space_group": "P31m", "property": "electric field gradients and quadrupole couplings", "method": {"name": "r²SCAN+rVV10", "program": "dft", "known_error": "In our tests on 74 crystals, 83 quadrupole couplings of various elements lay typically 10% from the measured ones, and within 25% four times in five, though small ones can be far off."}, "notes": ["The gradients are for atoms at rest. Vzz is the tensor's principal value of largest size. A coupling is the size of eQVzz/h, for the isotope's tabulated quadrupole moment Q (Stone, IAEA, INDC(NDS)-0833, 2021). A site's number counts its element's sites in the structure's order.", "The remaining notes are on the crystal's structure and ground state.", "r²SCAN+rVV10 puts Cu's and Ag's filled d levels too high, so such a compound's gap is typically 0.6 to 1.1 eV too narrow, and can close."], "values": {"sites": {"Cs1": {"Vzz_1e21_V_per_m2": -4.18, "asymmetry": 0.0, "isotope": "133Cs", "quadrupole_coupling_size_MHz": 0.346, "highest_NQR_line_MHz": 0.074}, "Cs2": {"Vzz_1e21_V_per_m2": 9.55, "asymmetry": 0.21, "isotope": "133Cs", "quadrupole_coupling_size_MHz": 0.792, "highest_NQR_line_MHz": 0.169}, "Ag": {"Vzz_1e21_V_per_m2": -22.2, "asymmetry": 0.06}, "S1": {"Vzz_1e21_V_per_m2": 2.59, "asymmetry": 0.0, "Vzz_axis": "along c", "isotope": "33S", "quadrupole_coupling_size_MHz": 4.35, "highest_NQR_line_MHz": 2.17}, "S2": {"Vzz_1e21_V_per_m2": -8.84, "asymmetry": 0.53, "Vzz_axis": "at 89° to its shortest bond (to Ag)", "isotope": "33S", "quadrupole_coupling_size_MHz": 14.8, "highest_NQR_line_MHz": 7.75}}}, "structure": {"cell": {"a": 9.897, "c": 5.731}, "sites": [["Cs", "1a", 0, 0, 0], ["Cs", "3c", 0.3806, 0, 0.3827], ["Ag", "6d", 0.1701, 0.6998, 0.8509], ["S", "2b", "1/3", "2/3", 0.1183], ["S", "3c", 0.7302, 0, 0.5968]], "relaxed_in": "r²SCAN+rVV10", "starting_structure": "a calculated one from the Open Quantum Materials Database"}, "ground_state": {"method": "r²SCAN+rVV10", "program": "dft", "energy_above_hull_meV_per_atom": 22, "magnetic_order": "none"}, "notes_on_the_results": {"notes": ["By Löwdin's projections, S1's p orbital along the axis of Vzz holds 1.57 electrons, and the two across it 1.61 each on average; S2's p orbital along the axis of Vzz holds 1.74 electrons, and the two across it 1.55 each on average. These counts move charge from anions to cations, so they compare only between sites with like neighbours, and to about 0.03 electron. In our tests an imbalance of under 0.2 electron followed the gradient poorly."]}, "run_times": {"this_property": ["r²SCAN+rVV10 single point with electric field gradients (15 atoms, 112 k-points): 8 s on 16 vCPUs (AMD EPYC).", "r²SCAN+rVV10 single point (15 atoms, 112 k-points): 10 s on 16 vCPUs (AMD EPYC).", "Together these used 4.8 vCPU-minutes."]}}